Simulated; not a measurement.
{"formula": "RbKCl2", "space_group": "R-3m", "property": "band gap", "method": {"name": "HSE06, without phonons or spin–orbit coupling, but for the values that name the coupling", "program": "dft"}, "caution": "The crystal's structure or ground state is in some doubt; see the notes after the results.", "values": {"band_gap_eV": 6.45, "gap_type": "direct", "valence_top_at": "Γ", "conduction_bottom_at": "Γ", "least_direct_gap_eV": 6.45, "band_gap_with_spin_orbit_eV": 6.41}, "structure": {"cell": {"a": 4.511, "c": 22.194}, "sites": [["Rb", "3a", 0, 0, 0], ["K", "3b", 0, 0, 0.5], ["Cl", "6c", 0, 0, 0.2454]], "relaxed_in": "r²SCAN+rVV10", "starting_structure": "a calculated one from the Materials Project"}, "ground_state": {"method": "r²SCAN+rVV10", "program": "dft", "energy_above_hull_meV_per_atom": 5, "band_gap_eV": 5.64, "magnetic_order": "none"}, "notes_on_the_results": {"notes": ["The gap with spin–orbit coupling is HSE06's, less the 0.04 eV that the coupling takes from the gap in r²SCAN on this structure.", "The remaining notes are on the crystal's structure and ground state.", "Learned potentials relaxed some other structures of this formula and put them higher, and DFT didn't calculate them, so one may still be lower."], "on_the_method": {"known_error": "In our tests on 19 halides to which it gave over 6 eV, HSE06 was 2 eV narrower than the measured gap on average."}}, "run_times": {"this_property": ["HSE06 single point (4 atoms, 32 k-points): 6 s on 16 vCPUs (AMD EPYC).", "r²SCAN single point, 2 runs (4 atoms): 4 s (64 k-points) and 6 s (256 k-points) on 4 vCPUs (AMD EPYC).", "r²SCAN single point with band energies, 2 runs (4 atoms, 64 k-points): 4 s (bands at 3 k-points) and 6 s (bands at 68 k-points) on 4 vCPUs (AMD EPYC).", "r²SCAN+SOC single point with band energies (4 atoms, 64 k-points, with a search for the band edges over many further k-points): 6 s on 16 vCPUs (AMD EPYC).", "Together these used 4.5 vCPU-minutes.", "Of these, the runs added for a study of the band edges with spin–orbit coupling (methods run: r²SCAN, r²SCAN+SOC) used 2.9 vCPU-minutes.", "A calculation may also rest on runs that weren't added for it."]}}